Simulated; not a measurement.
{"formula": "LiBaB3S6", "space_group": "Cc", "property": "Seebeck coefficient against doping and temperature", "of": {"carriers": "holes"}, "method": {"name": "Boltzmann equation at a constant relaxation time, on HSE06's bands with spin–orbit coupling, as our own script fitted them to its levels and r²SCAN's", "program": "The DFT code and BoltzTraP2 26.3.1", "known_error": "In our only tests with gaps over 1 eV in r²SCAN, on three oxides and TiCoSb, whose gaps reach 2.2 eV, it fell short of all 14 measured coefficients, typically by a third."}, "notes": ["BoltzTraP2 interpolated the bands from 127 k-points that symmetry leaves distinct, and misses further points near the edges by about 2 meV.", "Each mass is that of one parabolic band with as many holes and the same conductivity or Seebeck coefficient.", "The values without an axis are for grains of all orientations side by side. In so low a symmetry the axes are the conductivity's principal ones, which are found anew at each doping and temperature.", "While one sign of carrier conducts, the coefficient depends on how the relaxation time changes with energy, and not on its length. The second set of values has scattering in proportion to the density of states, which in doped crystals missed measurements by more, nearly always falling short, and sometimes had the wrong sign.", "The highest power factor is sought among the dopings of 10¹⁷ to 10²¹ per cm³ that give the coefficient the carriers' own sign, and leave the Fermi level within 0.5 eV of the gap.", "Doping only moves the Fermi level in the static crystal's bands, which is crude at 10²¹ per cm³. Phonon drag and polarons are left out, and whether the crystal can be so doped or so heated isn't calculated.", "The remaining notes are on the crystal's structure and ground state.", "The gap in r²SCAN is typically 20 to 30% too narrow, by our tests."], "values": {"net_doping_per_cm3": [1e+18, 1e+19, 1e+20, 1e+21], "seebeck_coefficient_microvolt_per_K": {"300 K": [655, 457, 262, 85], "600 K": [724, 526, 328, 133], "900 K": [758, 559, 361, 163]}, "seebeck_coefficient_with_scattering_by_density_of_states_microvolt_per_K": {"300 K": [584, 386, 197, 50], "600 K": [680, 482, 286, 102], "900 K": [726, 528, 330, 136]}, "seebeck_coefficient_by_axis_microvolt_per_K": {"best conducting": {"300 K": [653, 455, 260, 81], "600 K": [719, 520, 322, 126], "900 K": [750, 552, 353, 153]}, "second": {"300 K": [659, 461, 266, 92], "600 K": [729, 531, 333, 138], "900 K": [760, 562, 363, 164]}, "third": {"300 K": [653, 456, 261, 85], "600 K": [732, 534, 336, 147], "900 K": [785, 587, 389, 200]}}, "conductivity_over_relaxation_time_1e18_per_ohm_m_s": {"300 K": [0.011, 0.11, 1.0, 7.3], "600 K": [0.0067, 0.067, 0.66, 5.3], "900 K": [0.0048, 0.048, 0.47, 4.0]}, "conductivity_over_relaxation_time_by_axis_1e18_per_ohm_m_s": {"best conducting": {"300 K": [0.018, 0.18, 1.7, 12], "600 K": [0.011, 0.11, 1.1, 8.5], "900 K": [0.0076, 0.075, 0.74, 6.2]}, "second": {"300 K": [0.011, 0.11, 1.0, 7.8], "600 K": [0.0072, 0.071, 0.7, 5.8], "900 K": [0.0052, 0.052, 0.51, 4.4]}, "third": {"300 K": [0.0032, 0.031, 0.3, 2.2], "600 K": [0.002, 0.02, 0.2, 1.6], "900 K": [0.0016, 0.016, 0.15, 1.4]}}, "fermi_level_below_the_valence_band_top_eV": {"300 K": [-0.13, -0.07, -0.01, 0.07], "600 K": [-0.33, -0.22, -0.09, 0.04], "900 K": [-0.55, -0.37, -0.19, 0.0]}, "conductivity_mass_in_electron_masses": {"300 K": [2.7, 2.7, 2.8, 3.8], "600 K": [4.2, 4.2, 4.3, 5.3], "900 K": [5.9, 5.9, 6.0, 7.1]}, "seebeck_mass_in_electron_masses": {"300 K": [3.5, 3.5, 3.5, 3.0], "600 K": [3.0, 3.0, 2.9, 2.6], "900 K": [2.6, 2.6, 2.5, 2.3]}, "highest_power_factor_over_relaxation_time_1e10_W_per_m_K2_s": {"300 K": 8.6, "600 K": 11, "900 K": 11}, "doping_at_that_power_factor_per_cm3": {"300 K": 3e+20, "600 K": 5e+20, "900 K": 7e+20}, "seebeck_coefficient_at_that_power_factor_microvolt_per_K": {"300 K": 176, "600 K": 190, "900 K": 196}, "gap_of_these_bands_eV": 3.83}, "structure": {"cell": {"a": 15.182, "b": 8.879, "c": 8.284, "beta": 117.45}, "sites": [["Li", "4a", 0, 0.1007, 0], ["Ba", "4a", 0.1577, 0.379, 0.4544], ["B", "4a", 0.1973, 0.042, 0.8814], ["B", "4a", 0.3281, 0.315, 0.9048], ["B", "4a", 0.417, 0.0003, 0.98], ["S", "4a", 0.0209, 0.3819, 0.0247], ["S", "4a", 0.0822, 0.0375, 0.3443], ["S", "4a", 0.2061, 0.2466, 0.8654], ["S", "4a", 0.2982, 0.0888, 0.4245], ["S", "4a", 0.3279, 0.4921, 0.3475], ["S", "4a", 0.4404, 0.202, 0.9879]], "relaxed_in": "r²SCAN", "starting_structure": "a measured one from the Crystallography Open Database"}, "ground_state": {"method": "r²SCAN", "program": "dft", "energy_above_hull_meV_per_atom": 0, "magnetic_order": "none"}, "notes_on_the_results": {"notes": ["The bands are r²SCAN's, corrected by a fit to HSE06's own levels at 35 k-points. Near the edges the fit misses a point that is left out of it by about 4 meV, on average.", "The bands have a gap of 3.83 eV, against a gap of 3.14 eV in r²SCAN with spin–orbit coupling.", "Within 0.3 eV of their top, the valence bands have maxima at a point near k = (0, 0.67, 0) (2 valleys), at the zone-boundary point k = (1, 0, 0) (one valley, 0.12 eV lower), at the zone-boundary point k = (0.5, 0.5, 0) (2 valleys, 0.20 eV lower) and at a point near k = (0.33, 0, −0.23) (2 valleys, in one spin–orbit branch, 0.30 eV lower). Here k is in the reciprocal axes of the conventional cell. Valleys with a barrier of under 15 meV between them count as one. Where the coupling parts the spins, a valley that is named for a point may lie beside it."]}, "run_times": {"this_property": ["r²SCAN+SOC single point with band energies, 4 runs (22 atoms, 24 k-points): from 22 s (bands at 5 k-points) to 2.2 min (bands at 69 k-points) on 16 vCPUs, summing to 5.1 min.", "Gaussian-process model of a hybrid's correction to the bands, 3 runs: 2 to 3 s each on 4 vCPUs (Intel Xeon), summing to 8 s.", "HSE06+SOC single point with band energies, 2 runs (22 atoms, 8 k-points, light settings): 5.5 min (bands at 12 k-points) and 7.5 min (bands at 18 k-points) on 16 vCPUs.", "BoltzTraP2, band interpolation and Boltzmann transport (22 atoms, 34 bands, 127 irreducible k-points): 7 s on 4 vCPUs (Intel Xeon).", "BoltzTraP2, band interpolation and search for valleys (22 atoms, 34 bands, 127 irreducible k-points): 2 s on 4 vCPUs (Intel Xeon).", "Together these used 4.8 vCPU-hours."]}}